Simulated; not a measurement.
{"formula": "TlBr", "space_group": "Pm-3m", "property": "the electronic and static permittivities, Born charges and optical vibrations at Γ", "method": {"name": "the dielectric response, starting from the crystal as relaxed in HSE06", "program": "our DFT code", "run_in": "HSE06", "as_run": ["Our DFT code calculated the response to a field and the vibrations at Γ by perturbation theory in HSE06, for the relaxed crystal."], "by_quantity": ["birefringence: HSE06, of the electrons alone, at long wavelengths; in size", "refractive index: HSE06, of the electrons alone, at long wavelengths"], "in_general": "Perturbation theory gives the electronic permittivity and, except in most magnets, the Born charges. Where it can't take the ground state's functional, another stands in. Harmonic vibrations give the ions' part. Against measurements, r²SCAN's electronic permittivity was typically 5% off (HSE06's 2%), at worst 31% high or 66% low, and the top frequency 3%. Across 120 crystals, r²SCAN's static permittivity was typically 4% off below 20, and 21% above. Our DFT code gives the electrons' response and force constants. A repeat uses VASP. Our own scripts take slopes where runs give only forces or Berry phases, impose symmetry and sum rules, find the modes, and apply Gonze and Lee's formulas."}, "notes": ["Our DFT code calculated the response to a field and the vibrations at Γ by perturbation theory in HSE06, for the relaxed crystal."], "caution": "Some of these results are doubtful; see the notes after them.", "values": {"electronic_permittivity": 5.14, "static_permittivity": null, "refractive_index": 2.267, "birefringence": 0, "lowest_optical_vibration_at_Γ_in_cm⁻¹": 20, "highest_vibration_at_Γ_without_the_longitudinal_shift_in_cm⁻¹": 20, "highest_vibration_at_Γ_with_the_longitudinal_shift_in_cm⁻¹": 104}, "structure": {"cell": {"a": 4.033}, "sites": [["Tl", "1a", 0, 0, 0], ["Br", "1b", 0.5, 0.5, 0.5]], "relaxed_in": "HSE06", "starting_structure": "a measured one from the Crystallography Open Database"}, "notes_on_the_results": {"notes": ["Electronic permittivity ε∞, with the ions held: 5.14. Well below the gap and above the vibrations, the mean gives a refractive index of 2.267.", "Born charges in e, as means over directions: Tl +2.03, Br −2.03.", "The static permittivity is too unsure to count as a result. A polar vibration, at 20 cm⁻¹, is too near zero to tell whether the crystal would distort, since for such a vibration a real frequency under 20 cm⁻¹ can't be told from an imaginary one. As calculated, the static permittivity would be 144.", "Optical vibrations at Γ, without the longitudinal shift, in cm⁻¹: 20* (×3). Those marked * are infrared-active. With the field that a long polar wave brings, the highest frequency in any direction is 104 cm⁻¹."], "on_the_method": {"caveats": ["The static permittivity is too unsure to count as a result. A polar vibration, at 20 cm⁻¹, is too near zero to tell whether the crystal would distort, since for such a vibration a real frequency under 20 cm⁻¹ can't be told from an imaginary one."]}}, "run_times": {"this_calculation": ["Our DFT code, HSE06 DFPT Γ-point phonons with their ground state (2 atoms, 256 k-points): 83 s on 16 vCPUs (Intel Xeon).", "Our DFT code, HSE06 single point (2 atoms, 54 k-points): 3 s on 16 vCPUs (Intel Xeon).", "Our DFT code, HSE06 DFPT permittivity and Born charges with their ground state (2 atoms, 54 k-points, 96-point k-mesh for the field's response in a reduced basis, 3×3×3 k-mesh for the exact exchange in that response): 57 s on 16 vCPUs (Intel Xeon).", "Together these used 38 vCPU-minutes."]}}